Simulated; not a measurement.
{"formula": "MgPdAg2", "space_group": "P4/mmm", "property": "Bader charges", "method": {"name": "r²SCAN, with Bader's analysis of the density", "program": "our DFT code", "known_error": "In our tests on over 100 crystals, our DFT code's and VASP's mean charges of an element differed by 0.01 e in the median, and by about 0.3 e at most, in perchlorates, where our DFT code's match a calculation with all the electrons."}, "notes": ["A Bader charge is not an oxidation state: in a salt it's usually smaller, and in an alloy it also counts how the atoms share the space.", "Our own script averages the atoms' charges, and gives any maximum of the density on a bond between two like atoms of a non-metal or metalloid to those atoms.", "Electrons between the atoms, as in an electride, count as an atom's unless the density has a maximum there."], "values": {"mean_charges_e": {"Mg": 1.58, "Pd": -0.79, "Ag": -0.4}, "mean_basin_volumes_Å3": {"Mg": 5.8, "Pd": 21.1, "Ag": 19.4}}, "structure": {"cell": {"a": 3.976, "c": 4.158}, "sites": [["Mg", "1a", 0, 0, 0], ["Pd", "1c", 0.5, 0.5, 0], ["Ag", "2e", 0, 0.5, 0.5]], "relaxed_in": "r²SCAN", "starting_structure": "a calculated one from the Alexandria database"}, "ground_state": {"method": "r²SCAN", "program": "our DFT code", "energy_above_hull_meV_per_atom": 41, "magnetic_order": "none"}, "run_times": {"this_property": ["Our DFT code, r²SCAN single point with Bader charges (4 atoms, 3,136 k-points): 21 s on 4 vCPUs (AMD EPYC)."]}}